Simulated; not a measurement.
{"formula": "Au4In2SnBi", "space_group": "Fmmm", "property": "orbital make-up of the electronic states", "method": {"name": "r²SCAN, with Löwdin's projections of the states", "program": "our DFT code", "known_error": "In our tests on 61 crystals, our DFT code and VASP agreed within 0.05 eV on a centre and 1 point on a share nine times in ten, but another choice of orbitals often changes a share by 10 to 60% of itself, and typically moves a centre by 0.1 eV, or by 0.3 for an early metal's d and 0.7 for a metal's p."}, "notes": ["Our DFT code projects the states on free atoms' orbitals, made orthogonal by Löwdin's method, and our own script averages over energy, so counts and shares are approximate.", "A shell's centre is the mean energy of the middle 80% of its filled states, over all its element's atoms, and its marks are the means around their 10% and 90% points. Its count includes its share of the bonds, so a formally empty shell has one too.", "Energies are from the Fermi level, and states are counted down to −12 eV, or −17 for In 5s, In 5p, Sn 5s, Sn 5p, Bi 6s and Bi 6p. A shell may have gaps between its marks, so its centre is a mean and needn't be a level. Weight in a distant band can pull a mark far out, and the centre too.", "Densities of states are of both spins, and are converged to about 5%, except beside narrow peaks and in dips. Those at the Fermi level are averaged over about 0.1 eV, so beside a steep edge they take in its tail.", "The rest of the states lies in shells that aren't named, such as most elements' outer s, or in no orbital, as between the atoms. Most metals' empty p shells aren't projected on, so their neighbours' counts and shares take in part of that weight.", "These states are calculated without spin–orbit coupling, which would split Au 5d, Bi 6p, In 5p and Sn 5p."], "values": {"filled_shells": {"Au 5d": {"electrons_per_atom": 9.6, "centre_eV": -4.71, "lower_mark_eV": -5.7, "upper_mark_eV": -3.7}, "In 5s": {"electrons_per_atom": 1.5, "centre_eV": -4.98, "lower_mark_eV": -7.6, "upper_mark_eV": -0.9}, "In 5p": {"electrons_per_atom": 1.8, "centre_eV": -3.62, "lower_mark_eV": -7.4, "upper_mark_eV": -0.5}, "Sn 5s": {"electrons_per_atom": 1.7, "centre_eV": -7.11, "lower_mark_eV": -9.0, "upper_mark_eV": -1.7}, "Sn 5p": {"electrons_per_atom": 2.5, "centre_eV": -3.46, "lower_mark_eV": -6.4, "upper_mark_eV": -0.5}, "Bi 6s": {"electrons_per_atom": 1.9, "centre_eV": -10.97, "lower_mark_eV": -12.0, "upper_mark_eV": -3.7}, "Bi 6p": {"electrons_per_atom": 3.2, "centre_eV": -3.33, "lower_mark_eV": -6.4, "upper_mark_eV": -0.5}}, "states_at_the_fermi_level_per_eV_per_atom": 0.38, "mean_states_per_eV_per_atom_in_ranges_from_the_fermi_level": {"−1.5 to 0 eV": 0.38, "−0.3 to 0 eV": 0.38, "0 to 0.3 eV": 0.37, "0 to 1.5 eV": 0.4}, "shares_at_the_fermi_level_percent": {"In 5p": 26, "Bi 6p": 20, "Sn 5p": 17, "Au 5d": 10, "In 5s": 8, "Sn 5s": 3, "Bi 6s": 1, "the rest": 14}, "states_at_the_fermi_level_per_eV_per_atom_of_its_element": {"Au 5d": 0.078, "In 5s": 0.13, "In 5p": 0.4, "Sn 5s": 0.087, "Sn 5p": 0.53, "Bi 6s": 0.038, "Bi 6p": 0.63}}, "structure": {"cell": {"a": 7.761, "b": 8.482, "c": 11.484}, "sites": [["Au", "8e", 0.25, 0.25, 0], ["Au", "8i", 0, 0, 0.2422], ["In", "8f", 0.25, 0.25, 0.25], ["Sn", "4a", 0, 0, 0], ["Bi", "4b", 0, 0, 0.5]], "relaxed_in": "r²SCAN", "starting_structure": "a calculated one from the Alexandria database"}, "ground_state": {"method": "r²SCAN", "program": "our DFT code", "energy_above_hull_meV_per_atom": 65, "magnetic_order": "none"}, "notes_on_the_results": {"notes": ["Within 1.5 eV of the Fermi level the density of states, per eV and atom and averaged over about 0.1 eV, is highest (0.43) at +0.85 eV. Within 1.5 eV of the Fermi level it is lowest (0.36) at +0.10 eV."]}, "run_times": {"this_property": ["Our DFT code, r²SCAN single point with density of states (8 atoms, 7×7×7 k-mesh, 13×13×13 k-mesh for the density of states): 28 s on 16 vCPUs (AMD EPYC)."]}}